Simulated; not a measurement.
{"formula": "BaNd2In2O7", "space_group": "P4_2/mnm", "property": "Bader charges", "method": {"name": "r²SCAN, with Bader's analysis of the density", "program": "our DFT code", "known_error": "In our tests on ten compounds of lanthanides with 4f in the core, our DFT code's charge on the lanthanide was 0.03 to 0.08 e higher than VASP's, and no other element's differed by more."}, "notes": ["A Bader charge is not an oxidation state: in a salt it's usually smaller, and in an alloy it also counts how the atoms share the space.", "Our own script averages the atoms' charges, and gives any maximum of the density on a bond between two like atoms of a non-metal or metalloid to those atoms.", "The remaining notes are on the crystal's structure and ground state.", "Nd is calculated as trivalent, with its 4f electrons held in the core, so their moment and levels are left out. Its PAW file is pslibrary's, regenerated with an added f projector that was set by agreement with VASP.", "The gap in r²SCAN is usually too narrow, but the 4f levels that are left out, above all Pr's and Tb's, can really lie inside a wide gap, and make the real one narrower still."], "values": {"mean_charges_e": {"Ba": 1.56, "Nd": 2.18, "In": 1.93, "O": -1.4}, "mean_basin_volumes_Å3": {"Ba": 23.5, "Nd": 17.0, "In": 11.2, "O": 14.2}}, "structure": {"cell": {"a": 5.913, "c": 20.53}, "sites": [["Ba", "4f", 0.2402, 0.2402, 0], ["Nd", "8j", 0.2219, 0.2219, 0.1852], ["In", "8j", 0.2411, 0.2411, 0.397], ["O", "4e", 0, 0, 0.0916], ["O", "4e", 0, 0, 0.3641], ["O", "4g", 0.2971, 0.7029, 0], ["O", "8h", 0, 0.5, 0.1169], ["O", "8j", 0.3194, 0.3194, 0.2887]], "relaxed_in": "r²SCAN", "starting_structure": "a calculated one from the Materials Project"}, "ground_state": {"method": "r²SCAN", "program": "our DFT code", "energy_above_hull_meV_per_atom": 0, "magnetic_order_without_4f_moments": "none"}, "run_times": {"this_property": ["Our DFT code, r²SCAN single point with Bader charges (48 atoms, 64 k-points): 24 s on 16 vCPUs (AMD EPYC)."]}}